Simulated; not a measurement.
{"formula": "Tl2BiPuSe4", "space_group": "P2/m", "property": "magnetic ground state among collinear orders", "method": {"name": "r²SCAN+rVV10", "program": "dft", "known_error": "On compounds of Ce, Yb and the actinides in our tests, it told rightly whether a magnet has a net moment or is an antiferromagnet in 29 of 41, and gave moments to 30 of 43 that have no magnetic order."}, "notes": ["The moments are spins alone, and a site's is that within a sphere whose radius is about 0.4 of its atom's shortest bond.", "The values with spin–orbit coupling rest on a further run, with no atom moved and the spins started along c. All the others leave it out. A small change in an actinide's spin doesn't show that the coupling matters little.", "A partly filled 5f shell has several states in r²SCAN, and a calculation can end in one that is up to 0.1 eV per atom above the lowest, with another gap and another ranking of the magnetic orders.", "The moments on plutonium are the spins alone, without the orbital moment, which opposes the spin and is usually as large or larger. The real moments on plutonium, and their order, may be quite different, or they may vanish. With five 5f electrons plutonium's real moment is about 1 μB at most, and with six it is zero, so a larger spin here doesn't mean a larger real moment.", "r²SCAN puts the filled 5f levels of plutonium too high and the empty ones too low, so the real gap may be much wider than r²SCAN's.", "With spin–orbit coupling a gap in r²SCAN+rVV10 is usually too narrow, so it needn't be nearer the real one than the gap without."], "caution": "Some of these results are doubtful; see the notes after them.", "values": {"magnetic_order": "antiferromagnetic", "kind_of_order_is_decided_in_this_method": true, "net_moment_μB_per_formula_unit": 0.0, "site_moments_μB": {"Pu": [4.83, -4.83]}, "with_spin_orbit": {"sizes_of_spin_moments_μB": {"Pu": 4.62}}, "without_it_on_the_same_k_points": {"sizes_of_spin_moments_μB": {"Pu": 4.83}}, "list_of_orders": [{"order": "the ground state's order (spins opposed in all of the Pu–Pu pairs at 4.27 Å, all at 7.36 Å and none at 7.96 Å)", "energy_meV_per_magnetic_atom": -4.5}, {"order": "spins opposed in all of the Pu–Pu pairs at 4.27 Å, none at 7.36 Å and all at 7.96 Å", "energy_meV_per_magnetic_atom": -4.4}, {"order": "spins opposed in all of the Pu–Pu pairs at 4.27 Å, all at 7.36 Å and all at 7.96 Å", "energy_meV_per_magnetic_atom": -3.6}, {"order": "spins opposed in all of the Pu–Pu pairs at 4.27 Å, none at 7.36 Å and none at 7.96 Å", "energy_meV_per_magnetic_atom": -3.2}, {"order": "parallel spins", "energy_meV_per_magnetic_atom": 0}]}, "structure": {"cell": {"a": 7.355, "b": 4.272, "c": 7.963, "beta": 108.11}, "sites": [["Tl", "1a", 0, 0, 0], ["Tl", "1e", 0.5, 0.5, 0], ["Bi", "1f", 0, 0.5, 0.5], ["Pu", "1g", 0.5, 0, 0.5], ["Se", "2m", 0.2412, 0, 0.7148], ["Se", "2n", 0.2664, 0.5, 0.2881]], "relaxed_in": "r²SCAN+rVV10", "starting_structure": "a calculated one from the Alexandria database"}, "ground_state": {"method": "r²SCAN+rVV10", "program": "dft", "energy_above_hull_meV_per_atom": 0}, "notes_on_the_results": {"notes": ["By their coarse meshes of k-points, the list's energies can be several meV off.", "Spins are opposed in all of the Pu–Pu pairs at 4.27 Å. The spins form alternating (110) layers, 3.6 Å apart.", "This is the lowest state found from eight collinear starts. The list's distances and energies, per Pu, are from rougher runs with fewer k-points, on the structure relaxed from parallel spins. With the two compared states relaxed and with the full k-points, this state lies 4.4 meV per Pu below parallel spins. The list leaves out further states, from −1.6 up."]}}